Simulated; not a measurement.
{"formula": "GdAuS2", "space_group": "R-3m", "property": "relaxed structure and formation energy", "method": {"name": "r²SCAN+rVV10", "program": "our DFT code"}, "notes": ["A learned potential took the relaxation's first steps, and DFT finished it. No distortion of lower symmetry was looked for, except any that an order of spins or orbitals brings, so the crystal may be unstable against one.", "The values with spin–orbit coupling rest on a further run, with no atom moved and the spins started along c. All the others leave it out. In our tests on six compounds, our DFT code and VASP differed by 0.01 eV per atom on average in the coupling's effect on the formation energy.", "The hull is built from a list of measured and predicted phases of these elements, in the same method. Most of those were relaxed by a learned potential and then loosely by DFT, which in a few left the potential's cell as it was.", "In our tests the cohesive energies of 22 transition metals missed by 0.4 eV per atom on average, and a compound carries its elements' errors in proportion.", "Its gap is called direct or indirect in the zone of the magnetic cell, which is twice as large as the crystal's primitive cell and folds its bands.", "The gap in r²SCAN+rVV10 is typically 20 to 30% too narrow, by our tests.", "With spin–orbit coupling a gap in r²SCAN+rVV10 is usually too narrow, so it needn't be nearer the real one than the gap without.", "r²SCAN+rVV10 can choose the wrong magnetic order, or give one to a crystal that really has none."], "values": {"formation_energy_eV_per_atom": -1.412, "energy_above_hull_meV_per_atom": 112, "cohesive_energy_eV_per_atom": 4.98, "band_gap_eV": 2.04, "gap_is_direct": false, "least_direct_gap_eV": 2.27, "density_g_per_cm3": 6.42, "volume_Å3_per_atom": 27.05, "magnetic_order": "antiferromagnetic", "kind_of_order_is_decided_in_this_method": true, "net_moment_μB_per_formula_unit": 0.0, "formation_energy_with_spin_orbit_eV_per_atom": -1.399, "band_gap_with_spin_orbit_eV": 1.87, "dimensions_of_bonding": 3, "is_polar": false, "nearest_neighbours_Å": {"Au–S": 2.28, "Gd–S": 2.76}, "neighbours": {"Gd": "6 S at 2.76 Å [GdS₆ octahedron, angles 83 to 97°]", "Au": "2 S at 2.28 Å (180° apart)", "S": "1 Au at 2.28 Å and 3 Gd at 2.76 Å"}, "lowest_mixture_of_other_formulas": [{"formula": "Gd10S19", "space_group": "P4_2/n", "share_of_atoms": 0.725, "formation_energy_eV_per_atom": -2.096, "structure_is_from": "the Materials Project"}, {"formula": "Au", "share_of_atoms": 0.225}, {"formula": "AuS", "space_group": "C2/m", "share_of_atoms": 0.05, "formation_energy_eV_per_atom": -0.089, "structure_is_from": "our own calculations"}], "energy_above_that_mixture_meV_per_atom": 112}, "structure": {"cell": {"a": 4.122, "c": 22.058}, "sites": [["Gd", "3a", 0, 0, 0], ["Au", "3b", 0, 0, 0.5], ["S", "6c", 0, 0, 0.3968]], "relaxed_in": "r²SCAN+rVV10", "before_relaxation": {"source": "a calculated one from the Alexandria database", "space_group": "R-3m", "cell": {"a": 4.204, "c": 22.032}, "sites": [["Gd", "3a", 0, 0, 0], ["Au", "3b", 0, 0, 0.5], ["S", "6c", 0, 0, 0.3954]]}}, "notes_on_the_results": {"notes": ["Through its 6 S, Gd shares edges with 6 Gd. That count leaves out Au.", "The formation energy is relative to ferromagnetic hcp Gd, fcc Au and orthorhombic S₈.", "Another structure of this formula, one built by analogy with a form of GdCuS₂, in space group Pbcm, lies 19 meV per atom below the crystal. That structure has a formation energy of −1.432 eV per atom and 20.6 Å³ per atom, and is listed with 16 atoms in its primitive cell. On its own mesh of k-points, that structure's gap is 1.2 eV in r²SCAN+rVV10 (a full calculation may find another magnetic order, and a gap that differs by about 1 eV)."], "on_the_method": {"known_error": "On compounds with a large volume per atom in our tests, it missed measured formation enthalpies by 0.06 eV per atom and volumes by 1.7% on average. Its competing phases and elements may have used any of our builds. Put on one zero, their energies agreed within 0.13 meV per atom in nine of ten, but about one magnetic run in fifty ended in another state."}}, "run_times": {"relaxation_and_ground_state": ["The learned potential PET-OMat, first guess at the structure, which DFT may not use (4 atoms): 7 s on 4 vCPUs (Intel Xeon).", "Our DFT code, r²SCAN+rVV10 single point, 9 runs (spin-polarised): from 7 s (4 atoms, 64 k-points, light settings) to 22 s (16 atoms, 16 k-points, light settings) on 4 vCPUs, summing to 94 s.", "Our DFT code, r²SCAN+rVV10 single point (8 atoms, 196 k-points, spin-polarised): 21 s on 16 vCPUs (Intel Xeon).", "Our DFT code, r²SCAN+rVV10 relaxation (4 atoms, 108 k-points, spin-polarised, 5 steps): 10 s on 4 vCPUs (AMD EPYC).", "Our DFT code, r²SCAN+rVV10 single point with band energies, 3 runs (8 atoms, 196 k-points, spin-polarised): from 13 s (bands at 11 k-points) to 28 s (bands at 112 k-points) on 16 vCPUs (Intel Xeon), summing to 60 s.", "Our DFT code, r²SCAN+rVV10 single point with band energies (8 atoms, 32 k-points, bands at 14 k-points, spin-polarised): 9 s on 4 vCPUs (AMD EPYC).", "Our DFT code, r²SCAN+rVV10+SOC single point with band energies, 2 runs (8 atoms, 32 k-points): 8 s (bands at 14 k-points) and 10 s (with a search for the band edges over many further k-points) on 16 vCPUs.", "Together these used 34 vCPU-minutes."]}}